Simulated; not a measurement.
{"subject": "Diffusion of Sn along the Σ5 (001) twist boundary of Rh (fcc)", "series": ["Solutes and the host's own atoms diffusing along the Σ5 (001) twist boundary of Rh (fcc), in which the moving element changes", "Diffusion of Sn along grain boundaries of Rh (fcc), in which the boundary changes", "Diffusion of Sn along the Σ5 (001) twist boundary of metals, in which the host changes"], "method": "Plane-wave PAW r²SCAN, at a cutoff of 450 eV, with no spin–orbit coupling, zero-point energy, tunnelling or entropy. The periodic cell has 150 sites and one defect, 8.5 Å from its images. Its size is fixed, as are the atoms at its second boundary, 13.6 Å away on one side and 15.4 Å on the other side. The perfect crystal's cell has 108 sites, and meshes that are about as dense. A learned potential proposed the defect's forms and the hops between them, some of several atoms at once, within about 4.5 Å of the boundary. An optimiser of ours then relaxed on r²SCAN's forces the forms that might be lowest, and the forms and saddles of the lowest routes, aiming at 0.03 eV/Å, on 5 k-points and with a Gaussian smearing of 0.25 eV. Those runs had no spin. It passed by those of the host's hops that the potential, corrected by the case's DFT results, put about 0.3 eV or more under their route's top. Hops in which atoms pass from site to site in a ring round the cell were left out. Each relaxed hop was traced from end to end, in steps that move no atom by more than about 1 Å, so a short one may have no points but its ends and its top. No frequencies were calculated. Each energy is a single point on 27 k-points, with a search for lower electronic states, extrapolated from a smearing of 0.15 eV. There the program solves a few k-points and interpolates to the rest, and the search's trials take a coarser mesh. The other methods are such single points on r²SCAN's deciding structures, on 27 k-points, scaled to their own volume of Rh: PBEsol (360 eV, lengths × 0.9943) and RPBE (360 eV, lengths × 1.0142). Lengths, charges and moments are r²SCAN's. A route is a chain of hops that carries Sn on without end, at least partly along the named direction, and its migration barrier is its highest point over that defect's lowest form. A guest and its vacancy or extra atom travel together, within about half the cell's width, so routes on which they part are left out. Each activation energy counts from the lowest state in its own cell, so where the boundary binds the mover it can have a higher one than the crystal and still carry more. An activation energy adds the cost of forming that defect from the lowest state of Sn in the same cell, with the host's atoms taken from or given to the perfect crystal.", "known_errors": "In random cases without a gap, a second search, twice as hard and on another potential, changed the easiest direction's value by 0.03 eV on average (2% of the mean value), and by over 0.1 eV in 4 of 32, and the other direction's by 0.02 eV on average (1% of the mean value), and by over 0.1 eV in 3 of 32. In tests, mostly of metals' grain boundaries, a new search in a cell of about twice the area changed the easiest direction's value by 0.15 eV on average (8% of the mean value), and by over 0.1 eV in 7 of 12, and the other direction's by 0.13 eV on average (6% of the mean value), and by over 0.1 eV in 3 of 11. One ordered boundary or interface at 0 K isn't a real one, which is more disordered and has many routes.", "lab_check": "This sort missed its lab check, of activation energies in metals. Differences between guests in one metal were off by 0.41 eV, or 148% of their measured size. Differences between metals' self-diffusion were off by 0.50 eV, or 54% of their measured size. Most guests' measurements are of the triple product, which includes segregation, and were compared with the route's top over the guest in the perfect crystal. The median of three of our higher-energy boundaries stood for a polycrystal. Each was taken in its easiest direction, though a real polycrystal needs the harder ones too.", "clean_boundary": {"method": "r²SCAN", "crystal": "fcc", "sigma": 5, "disorientation_deg": 36.87, "energy_J_m2": 1.203, "excess_volume_A": 0.25, "work_of_separation_J_m2": 4.09, "roomiest_hole_radius_A": 2.0, "roomiest_hole_radius_in_the_bulk_A": 1.9, "repeat_in_coincidence_cells": 1, "found_by": "A search of 1,241 trials on interatomic potentials, ranked by the learned PET-MAD, varied the grains' slide, the boundary's number of atoms and its repeat, at the crystal's composition. r²SCAN relaxed the lowest candidates, and this is the lowest of those that ended soundly, or the simplest that ties with it. Another form lies within 3% of its energy."}, "doubts": ["Some of these results are doubtful; see the notes after them."], "in_the_perfect_crystal": [{"defect": "Sn on a site", "searched": {"PET-MAD": {"starts": 5, "forms": 1}, "r²SCAN": {"forms": 1}}, "forms": [{"form": "A", "Sn": {"neighbours_A": {"Rh": [2.73, 2.73, 2.73, 2.73, 2.73, 2.73, 2.73, 2.73, 2.73, 2.73, 2.73, 2.73]}, "next_atom_beyond_those_A": 3.8, "Voronoi_volume_A3": 14.4, "from_the_nearest_Rh_site_A": 0.0, "Bader_charge_e": 0.91}, "over_the_lowest_form_eV": {"r²SCAN": 0.0}}], "lowest_form_over_the_lowest_state_of_Sn_here_eV": {"r²SCAN": 0.0, "PBEsol": 0.0, "RPBE": 0.0}}, {"defect": "Sn in place of Rh, with one Rh vacancy", "searched": {"PET-MAD": {"starts": 20, "forms": 4, "paths": 9}, "r²SCAN": {"forms": 2, "paths": 2, "further_tops_looked_at": 1}}, "forms": [{"form": "A", "Sn": {"neighbours_A": {"Rh": [2.67, 2.67, 2.67, 2.67, 2.73, 2.73, 2.79, 2.79, 2.79, 2.79, 2.84]}, "next_atom_beyond_those_A": 3.66, "Voronoi_volume_A3": 15.8, "from_the_nearest_Rh_site_A": 0.15, "Bader_charge_e": 0.87}, "emptiest_Rh_site_before_it_was_emptied": {"neighbours_A": {"Rh": [2.69, 2.69, 2.69, 2.69, 2.69, 2.69, 2.69, 2.69, 2.69, 2.69, 2.69, 2.69]}, "next_atom_beyond_those_A": 3.8, "Voronoi_volume_A3": 13.7}, "nearest_atom_to_that_site_now_A": 2.54, "Sn_to_that_A": 2.54, "over_the_lowest_form_eV": {"r²SCAN": 0.0}}, {"form": "B", "Sn": {"neighbours_A": {"Rh": [2.72, 2.72, 2.72, 2.73, 2.73, 2.73, 2.74, 2.74, 2.74, 2.74, 2.75, 2.75]}, "next_atom_beyond_those_A": 3.79, "Voronoi_volume_A3": 14.5, "from_the_nearest_Rh_site_A": 0.01, "Bader_charge_e": 0.89}, "emptiest_Rh_site_before_it_was_emptied": {"neighbours_A": {"Rh": [2.69, 2.69, 2.69, 2.69, 2.69, 2.69, 2.69, 2.69, 2.69, 2.69, 2.69, 2.69]}, "next_atom_beyond_those_A": 3.8, "Voronoi_volume_A3": 13.7}, "nearest_atom_to_that_site_now_A": 2.61, "Sn_to_that_A": 4.64, "over_the_lowest_form_eV": {"r²SCAN": 0.31}}], "lowest_form_over_the_lowest_state_of_Sn_here_eV": {"r²SCAN": 1.5, "PBEsol": 1.69, "RPBE": 1.39}, "main_hops": [{"hop": 1, "between_forms": ["A", "A"], "atoms_that_move_A": [["Sn", 2.4]], "Sn_at_the_top": {"neighbours_A": {"Rh": [2.49, 2.49, 2.49, 2.49]}, "next_atom_beyond_those_A": 2.97, "Voronoi_volume_A3": 17.8, "Bader_charge_e": 0.93}, "top_over_its_two_ends_eV": {"r²SCAN": [0.87, 0.87]}, "top_over_the_lowest_form_eV": {"r²SCAN": 0.87}}, {"hop": 2, "between_forms": ["A", "B"], "atoms_that_move_A": [["Rh", 2.58]], "Rh_at_the_top": {"neighbours_A": {"Rh": [2.45, 2.46, 2.47, 2.48, 2.87, 2.9, 2.93, 2.94]}, "next_atom_beyond_those_A": 3.42, "Voronoi_volume_A3": 17.2, "Bader_charge_e": 0.07}, "top_over_its_two_ends_eV": {"r²SCAN": [1.92, 1.62]}, "top_over_the_lowest_form_eV": {"r²SCAN": 1.92}}], "lowest_route_in_any_direction": {"hops_in_a_repeat": 7, "repeat_A": 2.69, "highest_hop": 2, "migration_barrier_eV": {"r²SCAN": 1.92, "PBEsol": 2.06, "RPBE": 1.77}}}, {"defect": "Sn as an interstitial, or on a site beside an interstitial Rh atom", "not_calculated": "The learned potential put this defect's forms, and any routes that it found, over 1 eV above another's."}], "at_the_boundary": [{"defect": "Sn on a site", "searched": {"PET-MAD": {"starts": 36, "forms": 20}, "r²SCAN": {"forms": 10}}, "forms": [{"form": "A", "Sn": {"height_A": 0.88, "neighbours_A": {"Rh": [2.78, 2.78, 2.79, 2.79, 2.8, 2.8, 2.8, 2.8, 2.84, 2.84, 2.84, 2.84]}, "next_atom_beyond_those_A": 3.78, "Voronoi_volume_A3": 16.0, "from_the_nearest_Rh_site_A": 0.01, "Bader_charge_e": 0.83}, "over_the_lowest_form_eV": {"r²SCAN": 0.0}}, {"form": "B", "Sn": {"height_A": 1.09, "neighbours_A": {"Rh": [2.52, 2.69, 2.71, 2.72, 2.73, 2.74, 2.74, 2.75, 2.75, 2.81]}, "next_atom_beyond_those_A": 3.38, "Voronoi_volume_A3": 15.6, "from_the_nearest_Rh_site_A": 0.07, "Bader_charge_e": 0.85}, "over_the_lowest_form_eV": {"r²SCAN": 0.12}}], "lowest_form_over_the_lowest_state_of_Sn_here_eV": {"r²SCAN": 0.0, "PBEsol": 0.0, "RPBE": 0.0}}, {"defect": "Sn in place of Rh, with one Rh vacancy", "searched": {"PET-MAD": {"starts": 292, "forms": 319, "paths": 725}, "r²SCAN": {"forms": 47, "paths": 27, "further_tops_looked_at": 35}}, "forms": [{"form": "A", "Sn": {"height_A": 0.51, "neighbours_A": {"Rh": [2.64, 2.65, 2.7, 2.82, 2.86, 2.96, 2.98, 3.07, 3.08, 3.19]}, "next_atom_beyond_those_A": 3.37, "Voronoi_volume_A3": 18.9, "from_the_nearest_Rh_site_A": 0.67, "Bader_charge_e": 0.79}, "emptiest_Rh_site_before_it_was_emptied": {"height_A": 1.15, "neighbours_A": {"Rh": [2.46, 2.63, 2.64, 2.64, 2.64, 2.66, 2.66, 2.7, 2.72, 2.78]}, "next_atom_beyond_those_A": 3.42, "Voronoi_volume_A3": 14.5}, "nearest_atom_to_that_site_now_A": 1.8, "Sn_to_that_A": 1.8, "over_the_lowest_form_eV": {"r²SCAN": 0.0}}, {"form": "B", "Sn": {"height_A": 0.81, "neighbours_A": {"Rh": [2.56, 2.58, 2.66, 2.66, 2.68, 2.83, 2.89, 2.92, 3.01, 3.2]}, "next_atom_beyond_those_A": 3.52, "Voronoi_volume_A3": 17.3, "from_the_nearest_Rh_site_A": 1.18, "Bader_charge_e": 0.83}, "emptiest_Rh_site_before_it_was_emptied": {"height_A": 1.15, "neighbours_A": {"Rh": [2.46, 2.63, 2.64, 2.64, 2.65, 2.66, 2.66, 2.7, 2.72, 2.78]}, "next_atom_beyond_those_A": 3.42, "Voronoi_volume_A3": 14.5}, "nearest_atom_to_that_site_now_A": 1.61, "Sn_to_that_A": 1.61, "over_the_lowest_form_eV": {"r²SCAN": 0.06}}, {"form": "C", "Sn": {"height_A": 0.81, "neighbours_A": {"Rh": [2.56, 2.58, 2.66, 2.66, 2.68, 2.83, 2.9, 2.91, 3.03, 3.2]}, "next_atom_beyond_those_A": 3.53, "Voronoi_volume_A3": 17.3, "from_the_nearest_Rh_site_A": 1.2, "Bader_charge_e": 0.83}, "emptiest_Rh_site_before_it_was_emptied": {"height_A": 1.14, "neighbours_A": {"Rh": [2.47, 2.63, 2.64, 2.64, 2.65, 2.66, 2.66, 2.7, 2.73, 2.77]}, "next_atom_beyond_those_A": 3.42, "Voronoi_volume_A3": 14.5}, "nearest_atom_to_that_site_now_A": 1.59, "Sn_to_that_A": 1.59, "over_the_lowest_form_eV": {"r²SCAN": 0.07}}, {"form": "D", "Sn": {"height_A": 0.81, "neighbours_A": {"Rh": [2.56, 2.58, 2.66, 2.66, 2.68, 2.83, 2.88, 2.91, 3.03, 3.19]}, "next_atom_beyond_those_A": 3.54, "Voronoi_volume_A3": 17.2, "from_the_nearest_Rh_site_A": 1.2, "Bader_charge_e": 0.83}, "emptiest_Rh_site_before_it_was_emptied": {"height_A": 1.15, "neighbours_A": {"Rh": [2.46, 2.63, 2.64, 2.64, 2.65, 2.66, 2.66, 2.7, 2.72, 2.78]}, "next_atom_beyond_those_A": 3.43, "Voronoi_volume_A3": 14.5}, "nearest_atom_to_that_site_now_A": 1.59, "Sn_to_that_A": 1.59, "over_the_lowest_form_eV": {"r²SCAN": 0.07}}, {"form": "E", "Sn": {"height_A": 0.81, "neighbours_A": {"Rh": [2.55, 2.58, 2.66, 2.66, 2.68, 2.82, 2.89, 2.91, 3.03, 3.21]}, "next_atom_beyond_those_A": 3.52, "Voronoi_volume_A3": 17.3, "from_the_nearest_Rh_site_A": 1.19, "Bader_charge_e": 0.83}, "emptiest_Rh_site_before_it_was_emptied": {"height_A": 1.15, "neighbours_A": {"Rh": [2.46, 2.63, 2.64, 2.64, 2.65, 2.66, 2.66, 2.7, 2.73, 2.78]}, "next_atom_beyond_those_A": 3.42, "Voronoi_volume_A3": 14.5}, "nearest_atom_to_that_site_now_A": 1.61, "Sn_to_that_A": 1.61, "over_the_lowest_form_eV": {"r²SCAN": 0.08}}, {"form": "F", "Sn": {"height_A": 1.07, "neighbours_A": {"Rh": [2.55, 2.62, 2.68, 2.69, 2.69, 2.81, 2.84, 2.92, 3.0]}, "next_atom_beyond_those_A": 3.25, "Voronoi_volume_A3": 17.2, "from_the_nearest_Rh_site_A": 0.23, "Bader_charge_e": 0.84}, "emptiest_Rh_site_before_it_was_emptied": {"height_A": 1.14, "neighbours_A": {"Rh": [2.47, 2.63, 2.64, 2.64, 2.65, 2.66, 2.66, 2.7, 2.73, 2.77]}, "next_atom_beyond_those_A": 3.42, "Voronoi_volume_A3": 14.5}, "nearest_atom_to_that_site_now_A": 1.6, "Sn_to_that_A": 2.52, "host_atoms_well_off_their_sites": 2, "over_the_lowest_form_eV": {"r²SCAN": 0.13}}, {"form": "G", "Sn": {"height_A": 1.04, "neighbours_A": {"Rh": [2.5, 2.6, 2.66, 2.7, 2.78, 2.84, 2.86, 2.9, 2.98, 3.02]}, "next_atom_beyond_those_A": 3.47, "Voronoi_volume_A3": 17.0, "from_the_nearest_Rh_site_A": 0.34, "Bader_charge_e": 0.82}, "emptiest_Rh_site_before_it_was_emptied": {"height_A": 1.14, "neighbours_A": {"Rh": [2.47, 2.63, 2.64, 2.64, 2.65, 2.66, 2.66, 2.7, 2.73, 2.77]}, "next_atom_beyond_those_A": 3.42, "Voronoi_volume_A3": 14.5}, "nearest_atom_to_that_site_now_A": 2.32, "Sn_to_that_A": 2.42, "over_the_lowest_form_eV": {"r²SCAN": 0.39}}, {"form": "H", "Sn": {"height_A": 1.08, "neighbours_A": {"Rh": [2.53, 2.67, 2.68, 2.68, 2.71, 2.72, 2.74, 2.74, 2.75, 2.81]}, "next_atom_beyond_those_A": 3.73, "Voronoi_volume_A3": 15.4, "from_the_nearest_Rh_site_A": 0.2, "Bader_charge_e": 0.83}, "emptiest_Rh_site_before_it_was_emptied": {"height_A": 1.15, "neighbours_A": {"Rh": [2.46, 2.63, 2.64, 2.64, 2.65, 2.66, 2.66, 2.7, 2.73, 2.78]}, "next_atom_beyond_those_A": 3.42, "Voronoi_volume_A3": 14.5}, "nearest_atom_to_that_site_now_A": 1.56, "Sn_to_that_A": 3.48, "host_atoms_well_off_their_sites": 1, "over_the_lowest_form_eV": {"r²SCAN": 0.53}}, {"form": "I", "Sn": {"height_A": 1.07, "neighbours_A": {"Rh": [2.52, 2.68, 2.71, 2.71, 2.71, 2.72, 2.73, 2.74, 2.76, 2.83]}, "next_atom_beyond_those_A": 3.66, "Voronoi_volume_A3": 15.5, "from_the_nearest_Rh_site_A": 0.12, "Bader_charge_e": 0.82}, "emptiest_Rh_site_before_it_was_emptied": {"height_A": 1.15, "neighbours_A": {"Rh": [2.47, 2.63, 2.64, 2.64, 2.65, 2.66, 2.66, 2.7, 2.72, 2.77]}, "next_atom_beyond_those_A": 3.42, "Voronoi_volume_A3": 14.5}, "nearest_atom_to_that_site_now_A": 2.25, "Sn_to_that_A": 3.35, "over_the_lowest_form_eV": {"r²SCAN": 0.62}}, {"form": "J", "Sn": {"height_A": 1.09, "neighbours_A": {"Rh": [2.55, 2.67, 2.69, 2.69, 2.71, 2.72, 2.72, 2.79, 2.82, 2.84, 2.84]}, "next_atom_beyond_those_A": 3.72, "Voronoi_volume_A3": 15.0, "from_the_nearest_Rh_site_A": 0.15, "Bader_charge_e": 0.83}, "emptiest_Rh_site_before_it_was_emptied": {"height_A": 1.15, "neighbours_A": {"Rh": [2.47, 2.63, 2.64, 2.64, 2.65, 2.66, 2.66, 2.7, 2.72, 2.77]}, "next_atom_beyond_those_A": 3.42, "Voronoi_volume_A3": 14.5}, "nearest_atom_to_that_site_now_A": 1.5, "Sn_to_that_A": 3.68, "host_atoms_well_off_their_sites": 1, "over_the_lowest_form_eV": {"r²SCAN": 0.68}}, {"form": "K", "Sn": {"height_A": 1.09, "neighbours_A": {"Rh": [2.55, 2.67, 2.69, 2.69, 2.71, 2.72, 2.72, 2.79, 2.83, 2.83, 2.84]}, "next_atom_beyond_those_A": 3.72, "Voronoi_volume_A3": 15.0, "from_the_nearest_Rh_site_A": 0.15, "Bader_charge_e": 0.83}, "emptiest_Rh_site_before_it_was_emptied": {"height_A": 1.15, "neighbours_A": {"Rh": [2.46, 2.63, 2.64, 2.64, 2.65, 2.66, 2.66, 2.7, 2.73, 2.78]}, "next_atom_beyond_those_A": 3.42, "Voronoi_volume_A3": 14.5}, "nearest_atom_to_that_site_now_A": 1.51, "Sn_to_that_A": 3.68, "host_atoms_well_off_their_sites": 1, "over_the_lowest_form_eV": {"r²SCAN": 0.69}}], "lowest_form_over_the_lowest_state_of_Sn_here_eV": {"r²SCAN": 0.83, "PBEsol": 0.88, "RPBE": 0.72}, "main_hops": [{"hop": 1, "between_forms": ["D", "K"], "atoms_that_move_A": [["Rh", 1.93], ["Rh", 1.2], ["Sn", 1.05]], "Sn_at_the_top": {"height_A": 1.02, "neighbours_A": {"Rh": [2.53, 2.61, 2.66, 2.74, 2.75, 2.76, 2.81, 2.87, 2.89, 3.03, 3.04]}, "next_atom_beyond_those_A": 3.51, "Voronoi_volume_A3": 15.8, "Bader_charge_e": 0.81}, "top_over_its_two_ends_eV": {"r²SCAN": [0.66, 0.04]}, "top_over_the_lowest_form_eV": {"r²SCAN": 0.73}}, {"hop": 2, "between_forms": ["C", "J"], "atoms_that_move_A": [["Rh", 1.95], ["Rh", 1.22], ["Sn", 1.05]], "Sn_at_the_top": {"height_A": 1.02, "neighbours_A": {"Rh": [2.53, 2.61, 2.66, 2.75, 2.75, 2.76, 2.81, 2.87, 2.89, 3.04, 3.05]}, "next_atom_beyond_those_A": 3.51, "Voronoi_volume_A3": 15.8, "Bader_charge_e": 0.81}, "top_over_its_two_ends_eV": {"r²SCAN": [0.66, 0.05]}, "top_over_the_lowest_form_eV": {"r²SCAN": 0.73}}, {"hop": 3, "between_forms": ["one that isn't listed", "one that isn't listed"], "atoms_that_move_A": [["Rh", 2.03], ["Rh", 1.55], ["Rh", 1.31], ["Rh", 0.87]], "Rh_at_the_top": {"height_A": 0.76, "neighbours_A": {"Rh": [2.64, 2.64, 2.67, 2.72, 2.77, 2.85, 2.86, 2.91, 2.98, 3.04, 3.06], "Sn": [2.75]}, "next_atom_beyond_those_A": 3.7, "Voronoi_volume_A3": 16.1, "Bader_charge_e": -0.07}, "top_over_the_lowest_form_eV": {"r²SCAN": 0.87}}, {"hop": 4, "between_forms": ["one that isn't listed", "one that isn't listed"], "atoms_that_move_A": [["Rh", 1.31]], "Rh_at_the_top": {"height_A": 0.97, "neighbours_A": {"Rh": [2.51, 2.52, 2.55, 2.58, 2.7, 2.73, 2.79, 3.05, 3.11]}, "next_atom_beyond_those_A": 3.15, "Voronoi_volume_A3": 15.9, "Bader_charge_e": 0.02}, "top_over_the_lowest_form_eV": {"r²SCAN": 0.88}}, {"hop": 5, "between_forms": ["one that isn't listed", "J"], "atoms_that_move_A": [["Rh", 1.33]], "Rh_at_the_top": {"height_A": 0.97, "neighbours_A": {"Rh": [2.5, 2.52, 2.54, 2.58, 2.7, 2.72, 2.8, 3.06, 3.12]}, "next_atom_beyond_those_A": 3.16, "Voronoi_volume_A3": 15.9, "Bader_charge_e": 0.02}, "top_over_the_lowest_form_eV": {"r²SCAN": 0.88}}, {"hop": 6, "between_forms": ["one that isn't listed", "H"], "atoms_that_move_A": [["Rh", 1.33]], "Rh_at_the_top": {"height_A": 0.98, "neighbours_A": {"Rh": [2.51, 2.52, 2.55, 2.57, 2.71, 2.73, 2.78]}, "next_atom_beyond_those_A": 3.07, "Voronoi_volume_A3": 15.9, "Bader_charge_e": 0.02}, "top_over_the_lowest_form_eV": {"r²SCAN": 0.89}}, {"hop": 7, "between_forms": ["H", "F"], "atoms_that_move_A": [["Rh", 2.04], ["Rh", 1.57], ["Rh", 1.32], ["Rh", 0.89]], "Rh_at_the_top": {"height_A": 0.77, "neighbours_A": {"Rh": [2.64, 2.65, 2.67, 2.72, 2.76, 2.84, 2.85, 2.91, 2.99, 3.04, 3.07], "Sn": [2.76]}, "next_atom_beyond_those_A": 3.7, "Voronoi_volume_A3": 16.1, "Bader_charge_e": -0.07}, "top_over_its_two_ends_eV": {"r²SCAN": [0.36, 0.76]}, "top_over_the_lowest_form_eV": {"r²SCAN": 0.89}}, {"hop": 8, "between_forms": ["K", "I"], "atoms_that_move_A": [["Rh", 1.42]], "Rh_at_the_top": {"height_A": 0.97, "neighbours_A": {"Rh": [2.51, 2.52, 2.55, 2.58, 2.71, 2.73, 2.79, 3.07, 3.12]}, "next_atom_beyond_those_A": 3.15, "Voronoi_volume_A3": 15.9, "Bader_charge_e": 0.02}, "top_over_its_two_ends_eV": {"r²SCAN": [0.22, 0.29]}, "top_over_the_lowest_form_eV": {"r²SCAN": 0.91}}, {"hop": 9, "between_forms": ["one that isn't listed", "one that isn't listed"], "atoms_that_move_A": [["Rh", 2.11], ["Rh", 1.21]], "Rh_at_the_top": {"height_A": 0.07, "neighbours_A": {"Rh": [2.59, 2.64, 2.79, 2.83, 2.88, 2.92, 3.15], "Sn": [2.73]}, "next_atom_beyond_those_A": 3.35, "Voronoi_volume_A3": 18.3, "Bader_charge_e": -0.05}, "top_over_the_lowest_form_eV": {"r²SCAN": 0.92}}, {"hop": 10, "between_forms": ["G", "I"], "atoms_that_move_A": [["Rh", 2.1]], "Rh_at_the_top": {"height_A": 0.07, "neighbours_A": {"Rh": [2.58, 2.63, 2.8, 2.83, 2.88, 2.93, 3.17], "Sn": [2.73]}, "next_atom_beyond_those_A": 3.35, "Voronoi_volume_A3": 18.3, "Bader_charge_e": -0.05}, "top_over_its_two_ends_eV": {"r²SCAN": [0.56, 0.32]}, "top_over_the_lowest_form_eV": {"r²SCAN": 0.94}}], "lowest_route_along_[310]": {"highest_hop": 7, "migration_barrier_eV": {"r²SCAN": 0.89, "PBEsol": 0.98, "RPBE": 0.84}}, "lowest_route_along_[-130]": {"hops_in_a_repeat": 14, "repeat_A": {"[310]": 0.0, "[-130]": 6.01}, "highest_hop": 10, "migration_barrier_eV": {"r²SCAN": 0.94, "PBEsol": 1.03, "RPBE": 0.9}}}, {"defect": "Sn as an interstitial, or on a site beside an interstitial Rh atom", "searched": {"PET-MAD": {"starts": 260, "forms": 221, "paths": 1377}, "r²SCAN": {"forms": 36, "paths": 23, "further_tops_looked_at": 33}}, "forms": [{"form": "A", "Sn": {"height_A": 2.79, "neighbours_A": {"Rh": [2.75, 2.76, 2.76, 2.76, 2.83, 2.84, 2.84, 2.84, 2.86, 2.86, 2.86, 2.86]}, "next_atom_beyond_those_A": 3.76, "Voronoi_volume_A3": 16.2, "from_the_nearest_Rh_site_A": 0.21, "Bader_charge_e": 0.85}, "Rh_atom_farthest_off_a_site": {"height_A": 0.64, "neighbours_A": {"Rh": [2.55, 2.57, 2.6, 2.64, 2.65, 2.67, 2.67, 2.68, 2.71, 2.75], "Sn": [2.84]}, "next_atom_beyond_those_A": 3.62, "Voronoi_volume_A3": 14.1, "from_the_nearest_Rh_site_A": 1.26}, "Sn_to_that_A": 2.84, "host_atoms_well_off_their_sites": 6, "over_the_lowest_form_eV": {"r²SCAN": 0.0}}, {"form": "B", "Sn": {"height_A": 2.79, "neighbours_A": {"Rh": [2.75, 2.76, 2.76, 2.76, 2.84, 2.84, 2.84, 2.84, 2.86, 2.86, 2.87, 2.87]}, "next_atom_beyond_those_A": 3.76, "Voronoi_volume_A3": 16.2, "from_the_nearest_Rh_site_A": 0.21, "Bader_charge_e": 0.85}, "Rh_atom_farthest_off_a_site": {"height_A": 0.64, "neighbours_A": {"Rh": [2.55, 2.57, 2.6, 2.64, 2.65, 2.67, 2.67, 2.68, 2.71, 2.75], "Sn": [2.84]}, "next_atom_beyond_those_A": 3.63, "Voronoi_volume_A3": 14.1, "from_the_nearest_Rh_site_A": 1.26}, "Sn_to_that_A": 2.84, "host_atoms_well_off_their_sites": 6, "over_the_lowest_form_eV": {"r²SCAN": 0.01}}, {"form": "C", "Sn": {"height_A": 0.95, "neighbours_A": {"Rh": [2.79, 2.79, 2.8, 2.8, 2.81, 2.81, 2.81, 2.81, 2.86, 2.86, 2.87, 2.87]}, "next_atom_beyond_those_A": 3.7, "Voronoi_volume_A3": 16.5, "from_the_nearest_Rh_site_A": 0.05, "Bader_charge_e": 0.83}, "Rh_atom_farthest_off_a_site": {"height_A": 0.67, "neighbours_A": {"Rh": [2.53, 2.59, 2.6, 2.63, 2.63, 2.68, 2.68, 2.68, 2.72, 2.82], "Sn": [2.79]}, "next_atom_beyond_those_A": 3.62, "Voronoi_volume_A3": 14.1, "from_the_nearest_Rh_site_A": 1.22}, "Sn_to_that_A": 2.79, "host_atoms_well_off_their_sites": 6, "over_the_lowest_form_eV": {"r²SCAN": 0.04}}, {"form": "D", "Sn": {"height_A": 0.91, "neighbours_A": {"Rh": [2.73, 2.74, 2.76, 2.79, 2.79, 2.8, 2.84, 2.85, 2.86, 2.86, 2.87, 2.87]}, "next_atom_beyond_those_A": 3.73, "Voronoi_volume_A3": 16.1, "from_the_nearest_Rh_site_A": 0.12, "Bader_charge_e": 0.86}, "Rh_atom_farthest_off_a_site": {"height_A": 0.54, "neighbours_A": {"Rh": [2.39, 2.47, 2.47, 2.52, 2.57, 2.57, 2.58, 2.59, 2.65]}, "next_atom_beyond_those_A": 3.12, "Voronoi_volume_A3": 13.0, "from_the_nearest_Rh_site_A": 1.44}, "Sn_to_that_A": 4.48, "host_atoms_well_off_their_sites": 3, "over_the_lowest_form_eV": {"r²SCAN": 0.39}}, {"form": "E", "Sn": {"height_A": 0.81, "neighbours_A": {"Rh": [2.54, 2.57, 2.62, 2.62, 2.65, 2.74, 2.76, 2.78, 2.83, 3.02]}, "next_atom_beyond_those_A": 3.29, "Voronoi_volume_A3": 15.2, "from_the_nearest_Rh_site_A": 0.99, "Bader_charge_e": 0.86}, "Rh_atom_farthest_off_a_site": {"height_A": 0.68, "neighbours_A": {"Rh": [2.51, 2.54, 2.56, 2.62, 2.67, 2.67, 2.69, 2.72, 2.78, 2.88], "Sn": [2.78]}, "next_atom_beyond_those_A": 3.66, "Voronoi_volume_A3": 14.1, "from_the_nearest_Rh_site_A": 1.31}, "Sn_to_that_A": 2.78, "host_atoms_well_off_their_sites": 5, "over_the_lowest_form_eV": {"r²SCAN": 0.44}}, {"form": "F", "Sn": {"height_A": 0.75, "neighbours_A": {"Rh": [2.57, 2.58, 2.61, 2.7, 2.71, 2.75, 2.78, 2.78, 2.79, 2.81, 2.84]}, "next_atom_beyond_those_A": 3.56, "Voronoi_volume_A3": 14.9, "from_the_nearest_Rh_site_A": 1.19, "Bader_charge_e": 0.87}, "Rh_atom_farthest_off_a_site": {"height_A": 0.93, "neighbours_A": {"Rh": [2.37, 2.43, 2.43, 2.5, 2.53, 2.61, 2.63, 2.77, 2.87]}, "next_atom_beyond_those_A": 3.32, "Voronoi_volume_A3": 13.5, "from_the_nearest_Rh_site_A": 1.31}, "Sn_to_that_A": 4.91, "host_atoms_well_off_their_sites": 5, "over_the_lowest_form_eV": {"r²SCAN": 0.53}}, {"form": "G", "Sn": {"height_A": 1.12, "neighbours_A": {"Rh": [2.47, 2.51, 2.53, 2.61, 2.61, 2.62, 2.76, 2.86, 3.06]}, "next_atom_beyond_those_A": 3.16, "Voronoi_volume_A3": 14.8, "from_the_nearest_Rh_site_A": 0.53, "Bader_charge_e": 0.89}, "Rh_atom_farthest_off_a_site": {"height_A": 0.52, "neighbours_A": {"Rh": [2.37, 2.47, 2.47, 2.5, 2.56, 2.57, 2.59, 2.61, 2.62]}, "next_atom_beyond_those_A": 3.14, "Voronoi_volume_A3": 12.9, "from_the_nearest_Rh_site_A": 1.41}, "Sn_to_that_A": 4.07, "host_atoms_well_off_their_sites": 3, "over_the_lowest_form_eV": {"r²SCAN": 0.87}}, {"form": "H", "Sn": {"height_A": 1.12, "neighbours_A": {"Rh": [2.47, 2.51, 2.53, 2.61, 2.61, 2.62, 2.77, 2.87, 3.07]}, "next_atom_beyond_those_A": 3.15, "Voronoi_volume_A3": 14.8, "from_the_nearest_Rh_site_A": 0.54, "Bader_charge_e": 0.89}, "Rh_atom_farthest_off_a_site": {"height_A": 0.52, "neighbours_A": {"Rh": [2.37, 2.47, 2.47, 2.5, 2.56, 2.57, 2.59, 2.61, 2.63]}, "next_atom_beyond_those_A": 3.13, "Voronoi_volume_A3": 13.0, "from_the_nearest_Rh_site_A": 1.4}, "Sn_to_that_A": 4.06, "host_atoms_well_off_their_sites": 3, "over_the_lowest_form_eV": {"r²SCAN": 0.88}}], "lowest_form_over_the_lowest_state_of_Sn_here_eV": {"r²SCAN": 1.56, "PBEsol": 1.68, "RPBE": 1.4}, "main_hops": [{"hop": 1, "between_forms": ["F", "G"], "atoms_that_move_A": [["Rh", 1.85], ["Sn", 1.66], ["Rh", 1.51], ["Rh", 0.88]], "Sn_at_the_top": {"height_A": 0.78, "neighbours_A": {"Rh": [2.46, 2.49, 2.53, 2.54, 2.6, 2.73, 2.76, 2.81, 2.9]}, "next_atom_beyond_those_A": 3.15, "Voronoi_volume_A3": 14.7, "Bader_charge_e": 0.86}, "top_over_its_two_ends_eV": {"r²SCAN": [0.55, 0.21]}, "top_over_the_lowest_form_eV": {"r²SCAN": 1.08}}, {"hop": 2, "between_forms": ["D", "C"], "atoms_that_move_A": [["Rh", 1.63], ["Rh", 1.62], ["Rh", 1.46], ["Rh", 1.2], ["Rh", 1.16], ["Rh", 1.07], ["Rh", 1.01], ["Rh", 0.97]], "Rh_at_the_top": {"height_A": 1.16, "neighbours_A": {"Rh": [2.37, 2.47, 2.5, 2.57, 2.68, 2.71, 2.91, 2.94], "Sn": [2.59]}, "next_atom_beyond_those_A": 3.14, "Voronoi_volume_A3": 14.4, "Bader_charge_e": -0.11}, "top_over_its_two_ends_eV": {"r²SCAN": [0.78, 1.13]}, "top_over_the_lowest_form_eV": {"r²SCAN": 1.17}}, {"hop": 3, "between_forms": ["one that isn't listed", "one that isn't listed"], "atoms_that_move_A": [["Rh", 1.59], ["Rh", 1.43], ["Rh", 1.17]], "Rh_at_the_top": {"height_A": 0.02, "neighbours_A": {"Rh": [2.36, 2.36, 2.42, 2.42, 2.48, 2.49, 2.52, 2.52, 2.94, 2.98]}, "next_atom_beyond_those_A": 3.85, "Voronoi_volume_A3": 12.0, "Bader_charge_e": -0.04}, "top_over_the_lowest_form_eV": {"r²SCAN": 1.17}}, {"hop": 4, "between_forms": ["H", "E"], "atoms_that_move_A": [["Rh", 2.28], ["Rh", 2.17], ["Sn", 1.84], ["Rh", 1.66]], "Sn_at_the_top": {"height_A": 0.69, "neighbours_A": {"Rh": [2.47, 2.52, 2.56, 2.56, 2.57, 2.67, 2.68, 2.72, 2.86, 3.02]}, "next_atom_beyond_those_A": 3.44, "Voronoi_volume_A3": 14.2, "Bader_charge_e": 0.85}, "top_over_its_two_ends_eV": {"r²SCAN": [0.38, 0.83]}, "top_over_the_lowest_form_eV": {"r²SCAN": 1.27}}], "lowest_route_along_[310]": {"hops_in_a_repeat": 14, "repeat_A": {"[310]": 6.01, "[-130]": 0.0}, "highest_hop": 4, "migration_barrier_eV": {"r²SCAN": 1.27, "PBEsol": 1.34, "RPBE": 1.15}}, "lowest_route_along_[-130]": {"hops_in_a_repeat": 15, "repeat_A": {"[310]": 0.0, "[-130]": 6.01}, "highest_hop": 2, "migration_barrier_eV": {"r²SCAN": 1.17, "PBEsol": 1.23, "RPBE": 1.06}}}], "result": {"in the perfect crystal": {"carried_in_r²SCAN_by": "Sn in place of Rh, with one Rh vacancy", "activation_energy_eV": {"r²SCAN": 3.42, "PBEsol": 3.75, "RPBE": 3.16}}, "along [310]": {"carried_in_r²SCAN_by": "Sn in place of Rh, with one Rh vacancy", "activation_energy_eV": {"r²SCAN": 1.72, "PBEsol": 1.86, "RPBE": 1.56}}, "along [-130]": {"carried_in_r²SCAN_by": "Sn in place of Rh, with one Rh vacancy", "activation_energy_eV": {"r²SCAN": 1.77, "PBEsol": 1.91, "RPBE": 1.62}}, "segregation_energy_eV_negative_if_bound": {"r²SCAN": -0.54, "PBEsol": -0.61, "RPBE": -0.52}, "easiest_top_over_the_lowest_state_in_the_perfect_crystal_eV": {"r²SCAN": 1.19, "PBEsol": 1.25, "RPBE": 1.04}, "easiest_direction_less_the_perfect_crystal_eV": {"r²SCAN": -1.7, "PBEsol": -1.89, "RPBE": -1.61}, "agreement": "The methods agree on the sign. In r²SCAN, PBEsol and RPBE the activation energy is lower along the boundary. They span 0.28 eV, or 15% of the largest.", "with_the_segregation_energy_counted": {"about": "That difference plus the segregation energy is the change in the activation energy of the flux of Sn, while it's dilute and in equilibrium with the perfect crystal. A strongly bound one soon fills its sites, and then gains less.", "easiest_direction_less_the_perfect_crystal_eV": {"r²SCAN": -2.23, "PBEsol": -2.5, "RPBE": -2.12}, "agreement": "The methods agree on the sign. In r²SCAN, PBEsol and RPBE that flux has a lower activation energy along the boundary. They span 0.38 eV, or 15% of the largest."}, "log10_rates": {"about": "The common logarithm of (kT/h) exp(−E/kT), per second, with that activation energy as E. The prefactor is assumed, and entropies and correlation are left out, so it may be off by a few powers of ten.", "at_100_C": {"easiest direction": {"r²SCAN": -10.3, "PBEsol": -12.2, "RPBE": -8.2, "spread": 4.0}, "perfect crystal": {"r²SCAN": -33.3, "PBEsol": -37.8, "RPBE": -29.8, "spread": 8.0}}, "at_400_C": {"easiest direction": {"r²SCAN": 0.3, "PBEsol": -0.8, "RPBE": 1.5, "spread": 2.3}, "perfect crystal": {"r²SCAN": -12.5, "PBEsol": -14.9, "RPBE": -10.5, "spread": 4.4}}}}, "structures": {"of": "Sn in place of Rh, with one Rh vacancy, at the boundary, relaxed in r²SCAN", "cell_A": [[6.0093, 6.0093, 0.0], [-6.0093, 6.0093, 0.0], [-1.7949, 2.9904, 29.013]], "boundary_at_z_A": 14.51, "symbols": "Rh Rh Rh Rh Rh Rh Rh Rh Rh Rh Rh Rh Rh Rh Rh Rh Rh Rh Rh Rh Rh Rh Rh Rh Rh Rh Rh Rh Rh Rh Rh Rh Rh Rh Rh Rh Rh Rh Rh Rh Rh Rh Rh Rh Rh Rh Rh Rh Rh Rh Rh Rh Rh Rh Rh Rh Rh Rh Rh Rh Rh Rh Rh Rh Rh Rh Rh Rh Rh Rh Rh Rh Rh Rh Rh Rh Rh Rh Rh Rh Rh Rh Rh Rh Rh Rh Rh Rh Rh Rh Rh Rh Rh Rh Rh Rh Rh Rh Rh Rh Rh Rh Rh Rh Rh Rh Rh Rh Rh Rh Rh Rh Rh Rh Rh Rh Rh Rh Rh Rh Rh Rh Rh Rh Rh Rh Rh Rh Rh Rh Rh Rh Rh Rh Rh Rh Rh Rh Rh Rh Rh Rh Rh Rh Rh Rh Rh Rh Sn", "lowest_form_A": [[1.2, 3.61, 0.05], [4.21, 0.6, 1.85], [1.78, 5.39, 2.1], [0.62, 1.82, 2.1], [5.42, 4.19, 2.1], [2.99, 3.03, 2.1], [1.83, 5.38, 28.81], [4.2, 4.18, 28.82], [0.62, 3.02, 28.82], [2.99, 7.82, 28.82], [1.2, 9.62, 0.05], [4.21, 6.61, 1.85], [1.78, 11.4, 2.1], [0.62, 7.83, 2.1], [5.42, 10.2, 2.1], [2.99, 9.04, 2.1], [1.83, 11.4, 28.81], [4.2, 10.19, 28.82], [0.62, 9.03, 28.82], [2.99, 13.83, 28.82], [4.8, 2.4, 3.92], [3.6, 4.83, 3.92], [2.41, 1.2, 3.92], [-0.02, 6.02, 3.91], [1.2, 3.61, 3.96], [5.39, 4.23, 5.83], [0.59, 1.81, 5.84], [3.0, 3.02, 5.83], [4.19, 6.62, 5.83], [1.79, 5.43, 5.84], [4.8, 2.43, 7.73], [-0.02, 6.03, 7.73], [2.4, 1.23, 7.74], [3.58, 4.83, 7.74], [1.18, 3.63, 7.74], [4.19, 6.64, 9.63], [1.78, 5.44, 9.64], [0.6, 1.83, 9.64], [5.38, 4.24, 9.64], [2.98, 3.04, 9.65], [4.74, 2.46, 11.54], [-0.02, 6.05, 11.54], [2.37, 7.23, 11.53], [3.56, 4.82, 11.57], [1.21, 3.64, 11.57], [-0.65, 4.24, 13.35], [0.57, 1.88, 13.37], [4.2, 6.67, 13.33], [1.79, 5.49, 13.54], [4.88, 2.35, 15.42], [1.29, 7.14, 15.64], [3.63, 5.92, 15.62], [0.06, 4.79, 15.64], [-0.56, 6.57, 17.46], [0.64, 2.96, 17.45], [4.23, 4.13, 17.45], [3.06, 7.76, 17.46], [1.85, 5.33, 17.48], [2.44, 3.55, 19.37], [0.03, 4.76, 19.37], [3.64, 5.96, 19.37], [-1.17, 2.36, 19.37], [1.23, 7.17, 19.37], [4.23, 4.17, 21.27], [3.04, 7.77, 21.27], [0.62, 2.97, 21.27], [1.83, 5.37, 21.28], [-0.57, 6.57, 21.28], [-1.19, 2.38, 23.18], [2.42, 3.58, 23.18], [0.02, 4.78, 23.18], [1.22, 7.19, 23.18], [3.63, 5.98, 23.18], [-0.59, 6.59, 25.08], [3.02, 7.78, 25.08], [4.23, 4.18, 25.08], [0.61, 2.98, 25.08], [1.82, 5.39, 25.08], [2.41, 3.59, 26.96], [3.63, 6.0, 27.0], [0.01, 4.8, 27.0], [1.2, 7.19, 26.99], [-1.19, 8.38, 27.0], [4.8, 8.41, 3.92], [3.6, 10.84, 3.92], [2.41, 7.22, 3.92], [-0.02, 12.03, 3.92], [1.2, 9.62, 3.96], [5.39, 10.23, 5.83], [0.59, 7.82, 5.83], [3.0, 9.03, 5.84], [4.2, 12.63, 5.83], [1.8, 11.44, 5.84], [4.79, 8.43, 7.74], [-0.02, 12.04, 7.73], [2.38, 7.24, 7.74], [3.6, 10.83, 7.74], [1.18, 9.65, 7.75], [4.18, 12.65, 9.63], [1.78, 11.45, 9.64], [0.58, 7.84, 9.64], [5.39, 10.26, 9.64], [2.97, 9.05, 9.63], [4.79, 8.44, 11.5], [-0.01, 12.05, 11.55], [2.39, 13.27, 11.56], [3.57, 10.86, 11.54], [1.17, 9.67, 11.56], [3.0, 9.02, 13.35], [-0.69, 10.22, 13.38], [0.55, 7.89, 13.37], [4.18, 12.69, 13.36], [1.78, 11.45, 13.57], [4.85, 8.38, 15.42], [1.23, 13.12, 15.64], [3.62, 11.95, 15.64], [0.05, 10.76, 15.67], [2.41, 9.59, 15.66], [-0.57, 12.58, 17.46], [0.62, 8.95, 17.48], [4.25, 10.16, 17.46], [3.04, 13.79, 17.45], [1.83, 11.37, 17.51], [2.44, 9.56, 19.38], [0.03, 10.78, 19.38], [3.65, 11.97, 19.37], [-1.17, 8.37, 19.37], [1.23, 13.19, 19.37], [4.23, 10.19, 21.27], [3.03, 13.78, 21.27], [0.63, 8.97, 21.27], [1.82, 11.38, 21.27], [-0.57, 12.58, 21.28], [-1.19, 8.38, 23.17], [2.42, 9.58, 23.17], [0.03, 10.78, 23.18], [1.22, 13.2, 23.18], [3.62, 11.98, 23.18], [-0.59, 12.6, 25.08], [3.02, 13.79, 25.08], [4.23, 10.2, 25.08], [0.61, 8.99, 25.08], [1.82, 11.4, 25.08], [2.41, 9.6, 26.96], [3.63, 12.01, 26.99], [0.01, 10.81, 26.99], [1.2, 13.2, 27.0], [-1.19, 14.39, 27.0], [2.49, 3.41, 15.02]], "top_of_the_easiest_route_A": [[1.2, 3.61, 0.05], [4.21, 0.6, 1.85], [1.78, 5.39, 2.1], [0.62, 1.82, 2.1], [5.42, 4.19, 2.1], [2.99, 3.03, 2.1], [1.83, 5.38, 28.81], [4.2, 4.18, 28.82], [0.62, 3.02, 28.82], [2.99, 7.82, 28.82], [1.2, 9.62, 0.05], [4.21, 6.61, 1.85], [1.78, 11.4, 2.1], [0.62, 7.83, 2.1], [5.42, 10.2, 2.1], [2.99, 9.04, 2.1], [1.83, 11.4, 28.81], [4.2, 10.19, 28.82], [0.62, 9.03, 28.82], [2.99, 13.83, 28.82], [4.82, 2.37, 3.92], [3.62, 4.8, 3.92], [2.43, 1.18, 3.92], [0.01, 5.99, 3.92], [1.22, 3.59, 3.95], [5.43, 4.17, 5.83], [0.63, 1.76, 5.83], [3.04, 2.96, 5.83], [4.24, 6.57, 5.83], [1.84, 5.38, 5.84], [4.86, 2.35, 7.73], [0.06, 5.94, 7.74], [2.45, 1.14, 7.74], [3.64, 4.75, 7.73], [1.25, 3.54, 7.75], [4.27, 6.52, 9.64], [1.88, 5.33, 9.64], [0.67, 1.73, 9.65], [5.47, 4.15, 9.64], [3.06, 2.93, 9.65], [4.9, 2.29, 11.46], [0.09, 5.95, 11.49], [2.46, 7.12, 11.55], [3.7, 4.7, 11.59], [1.29, 3.55, 11.56], [3.17, 2.86, 13.39], [-0.59, 4.12, 13.32], [0.68, 1.77, 13.33], [4.36, 6.53, 13.33], [1.79, 5.38, 13.51], [4.63, 2.54, 15.59], [1.03, 7.46, 15.27], [-0.06, 5.0, 15.59], [2.24, 3.66, 15.61], [-0.68, 6.74, 17.43], [0.49, 3.1, 17.47], [4.11, 4.29, 17.51], [2.9, 7.93, 17.46], [1.67, 5.52, 17.51], [2.33, 3.69, 19.37], [-0.1, 4.88, 19.38], [3.53, 6.1, 19.37], [-1.29, 2.5, 19.37], [1.13, 7.3, 19.37], [4.14, 4.27, 21.27], [2.94, 7.88, 21.28], [0.53, 3.07, 21.28], [1.74, 5.48, 21.28], [-0.66, 6.68, 21.28], [-1.25, 2.45, 23.18], [2.36, 3.65, 23.17], [-0.04, 4.86, 23.18], [1.15, 7.27, 23.18], [3.56, 6.05, 23.18], [-0.63, 6.64, 25.08], [2.98, 7.83, 25.08], [4.18, 4.24, 25.08], [0.56, 3.03, 25.08], [1.77, 5.45, 25.08], [2.39, 3.62, 26.96], [3.6, 6.02, 26.99], [-0.02, 4.83, 27.0], [1.18, 7.22, 27.0], [-1.21, 8.41, 27.0], [4.82, 8.38, 3.91], [3.63, 10.81, 3.92], [2.43, 7.19, 3.92], [0.01, 12.0, 3.92], [1.22, 9.6, 3.96], [5.44, 10.18, 5.83], [0.64, 7.77, 5.84], [3.05, 8.98, 5.83], [4.24, 12.58, 5.84], [1.84, 11.39, 5.84], [4.88, 8.36, 7.74], [0.03, 11.96, 7.74], [2.46, 7.17, 7.73], [3.65, 10.76, 7.73], [1.24, 9.57, 7.73], [4.25, 12.53, 9.63], [1.87, 11.35, 9.65], [0.68, 7.74, 9.62], [5.47, 10.15, 9.63], [3.08, 8.94, 9.62], [4.86, 8.35, 11.51], [0.1, 11.9, 11.55], [2.51, 13.11, 11.59], [3.65, 10.76, 11.57], [1.29, 9.52, 11.5], [3.02, 8.86, 13.39], [-0.22, 9.54, 13.52], [5.05, 12.84, 13.65], [1.81, 11.32, 13.53], [4.78, 8.55, 15.42], [1.12, 13.28, 15.68], [3.47, 12.11, 15.54], [-0.07, 10.99, 15.57], [2.32, 9.75, 15.62], [-0.68, 12.73, 17.5], [0.51, 9.11, 17.43], [4.13, 10.31, 17.43], [2.91, 13.9, 17.49], [1.71, 11.5, 17.48], [2.32, 9.71, 19.38], [-0.09, 10.89, 19.38], [3.54, 12.1, 19.37], [-1.26, 8.48, 19.38], [1.13, 13.3, 19.39], [4.15, 10.28, 21.28], [2.94, 13.88, 21.27], [0.54, 9.08, 21.28], [1.75, 11.48, 21.27], [-0.66, 12.68, 21.28], [-1.25, 8.46, 23.18], [2.36, 9.66, 23.18], [-0.04, 10.86, 23.18], [1.16, 13.27, 23.18], [3.56, 12.06, 23.18], [-0.63, 12.65, 25.08], [2.98, 13.84, 25.08], [4.19, 10.25, 25.08], [0.56, 9.04, 25.08], [1.77, 11.46, 25.08], [2.39, 9.62, 26.96], [3.6, 12.03, 26.99], [-0.02, 10.84, 27.0], [1.18, 13.23, 27.0], [-1.21, 14.42, 27.0], [3.41, 6.1, 15.6]]}, "notes_on_the_results": {"doubts": ["For Sn as an interstitial, or on a site beside an interstitial Rh atom, at the boundary: its highest hop along [310] moves 4 atoms at once, by 7.9 Å in all, in a cell only 8.5 Å wide, so its barrier may depend on that width.", "For Sn as an interstitial, or on a site beside an interstitial Rh atom, at the boundary: its highest hop along [-130] moves 8 atoms at once, by 10.1 Å in all, in a cell only 8.5 Å wide, so its barrier may depend on that width."]}, "run_times": ["search for forms and paths on the learned potential PET-MAD, 35 runs (107 to 151 atoms): 2 to 3,283 s each on 8 vCPUs (AMD EPYC, Intel Xeon).", "search for forms and paths on the learned potential PET-MAD, 2 runs (149 to 151 atoms): 3,441 to 12,384 s each on 16 vCPUs (AMD EPYC).", "force constants on the learned potential PET-MAD, from which DFT's optimiser starts, 43 runs (149 to 151 atoms): 49 to 381 s each on 8 vCPUs (AMD EPYC, Intel Xeon).", "r²SCAN relaxations of forms, paths and saddles in the DFT code, 53 runs (149 to 151 atoms): 14 to 228 s each on one H100.", "r²SCAN single point, with a search for lower electronic states, in the DFT code, 40 runs (107 to 151 atoms): 33 to 84 s each on one H100.", "PBEsol stresses of the perfect crystal, for its lattice, in the DFT code (1 atoms): 6 s on 16 vCPUs (AMD EPYC).", "PBEsol single point, with a search for lower electronic states, in the DFT code, 10 runs (149 to 151 atoms): 29 to 37 s each on one H100.", "RPBE stresses of the perfect crystal, for its lattice, in the DFT code (1 atoms): 5 s on 16 vCPUs (AMD EPYC).", "RPBE single point, with a search for lower electronic states, in the DFT code, 10 runs (149 to 151 atoms): 28 to 41 s each on one H100.", "r²SCAN single point, with a search for lower electronic states, in the DFT code, 2 runs (108 to 150 atoms): 39 to 83 s each on one H200.", "PBEsol single point, with a search for lower electronic states, in the DFT code (150 atoms): 30 s on one H200.", "RPBE single point, with a search for lower electronic states, in the DFT code (150 atoms): 29 s on one H200.", "r²SCAN relaxations of forms, paths and saddles in the DFT code, 5 runs (107 to 108 atoms): 267 to 565 s each on 8 vCPUs (AMD EPYC 9755, Intel Xeon 6975P-C).", "PBEsol single point, with a search for lower electronic states, in the DFT code, 4 runs (107 to 108 atoms): 139 to 427 s each on 8 vCPUs (AMD EPYC, AMD EPYC 9755, Intel Xeon 6975P-C).", "RPBE single point, with a search for lower electronic states, in the DFT code, 4 runs (107 to 108 atoms): 259 to 444 s each on 8 vCPUs (AMD EPYC, AMD EPYC 9755)."]}